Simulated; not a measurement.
{"series": "H2O* + O* → 2 OH*, on the clean faces of conductors", "what_changes": "the face", "about": "These values are gathered from the members' own records, and the series may have further members that aren't given here. A pair of members is compared in the methods that have both. The methods disagree on it if two put it in opposite orders, each by more than any stated margin, and it's otherwise too close to tell if one is within that margin. Signs are counted likewise. A percentage is null where the mean size is within the margin. Agreement between methods doesn't show that they're right.", "quantities": [{"quantity": "the reaction's energy, in eV", "methods_and_checks": ["Plane-wave PAW DFT. rev-vdW-DF2 made the structures and vibrations, from starts that learned potentials proposed, and r²SCAN+rVV10, optB88-vdW and RPBE are single points on those structures. optB88-vdW is close kin to rev-vdW-DF2, so their agreement shows little, and RPBE has no dispersion, so it binds large fragments too weakly. A star marks what is adsorbed. Each fragment is alone in its cell on a clean face, where a film that grows is crowded and rough. Energies are electronic, with no zero-point energy unless they say so. Against 9 binding energies of H, O and small molecules on Ru, Rh and Ir, derived from measurements, the mean absolute error was 0.33 eV (29% of the mean size) in rev-vdW-DF2, 0.49 (43%) in r²SCAN+rVV10, 0.33 (29%) in optB88-vdW and 0.29 (25%) in RPBE. In rev-vdW-DF2, all of them were too strong. RPBE's error is mostly that of NH₃ and two alkanes, which it binds too weakly or not at all. In rev-vdW-DF2, 7 differences between them of over 0.2 eV (0.61 on average) were 25% off, and 100% had the right sign. So rev-vdW-DF2 missed our pass mark (0.2 eV and 25%, with differences under 50% off and 85% right in sign). Trends between faces are barely tested. No measured case had a halogen, a precursor or a large ligand, or was on Mo or a compound."], "members": [{"member": "Al₃Sc(111)", "rev-vdW-DF2": -0.07, "r²SCAN+rVV10": -0.12, "optB88-vdW": -0.05, "RPBE": 0.12}, {"member": "Al₃Ta(110)", "rev-vdW-DF2": -0.82, "r²SCAN+rVV10": -0.84, "optB88-vdW": -0.81, "RPBE": -0.88}, {"member": "Al₃Ti(110)", "rev-vdW-DF2": -0.2, "r²SCAN+rVV10": -0.25, "optB88-vdW": -0.19, "RPBE": -0.26}, {"member": "C49-TiSi₂(021)", "rev-vdW-DF2": -0.95, "r²SCAN+rVV10": -1.21, "optB88-vdW": -0.9, "RPBE": -0.91}, {"member": "C54-TiSi₂(111)", "rev-vdW-DF2": -0.25, "r²SCAN+rVV10": -0.29, "optB88-vdW": -0.21, "RPBE": -0.18}, {"member": "C54-TiSi₂(131)", "rev-vdW-DF2": -0.01, "r²SCAN+rVV10": 0.13, "optB88-vdW": -0.05, "RPBE": -0.13}, {"member": "Co(0001)", "rev-vdW-DF2": -0.37, "r²SCAN+rVV10": -0.84, "optB88-vdW": -0.37, "RPBE": -0.16}, {"member": "CoAl(110)", "rev-vdW-DF2": -0.51, "r²SCAN+rVV10": -0.85, "optB88-vdW": -0.46, "RPBE": -0.18}, {"member": "CoSi(100)", "note": "OH* has a moment, but r²SCAN+rVV10 would make the whole slab a magnet. So that method ran without spin, and its energy includes rev-vdW-DF2's change with spin, of -0.00 eV.", "rev-vdW-DF2": -0.58, "r²SCAN+rVV10": -0.67, "optB88-vdW": -0.56, "RPBE": -0.73}, {"member": "CoSi₂(110)", "rev-vdW-DF2": -0.22, "r²SCAN+rVV10": -0.24, "optB88-vdW": -0.17, "RPBE": -0.04}, {"member": "CoSi₂(111)", "rev-vdW-DF2": -0.93, "r²SCAN+rVV10": -1.07, "optB88-vdW": -0.96, "RPBE": -0.93}, {"member": "CsCl-type RuSi(110)", "rev-vdW-DF2": -0.14, "r²SCAN+rVV10": 0.05, "optB88-vdW": -0.41, "RPBE": -0.48}, {"member": "Cu(111)", "rev-vdW-DF2": -0.55, "r²SCAN+rVV10": -0.78, "optB88-vdW": -0.56, "RPBE": -0.26}, {"member": "D0₂₃-ZrAl₃(110)", "rev-vdW-DF2": -0.9, "r²SCAN+rVV10": -1.0, "optB88-vdW": -0.86, "RPBE": -0.93}, {"member": "HfN(100)", "rev-vdW-DF2": -1.52, "r²SCAN+rVV10": -1.63, "optB88-vdW": -1.53, "RPBE": -1.48}, {"member": "HfSi(210)", "rev-vdW-DF2": 0.2, "r²SCAN+rVV10": 0.29, "optB88-vdW": 0.11, "RPBE": -0.06}, {"member": "Ir(100)", "rev-vdW-DF2": -0.47, "r²SCAN+rVV10": -0.59, "optB88-vdW": -0.47, "RPBE": -0.35}, {"member": "Ir(111)", "rev-vdW-DF2": 0.49, "r²SCAN+rVV10": 0.47, "optB88-vdW": 0.48, "RPBE": 0.58}, {"member": "Ir(211)", "rev-vdW-DF2": -0.44, "r²SCAN+rVV10": -0.52, "optB88-vdW": -0.45, "RPBE": -0.38}, {"member": "IrAl(110)", "rev-vdW-DF2": -0.2, "r²SCAN+rVV10": -0.3, "optB88-vdW": -0.16, "RPBE": 0.02}, {"member": "IrSi(011)", "rev-vdW-DF2": -1.95, "r²SCAN+rVV10": -2.09, "optB88-vdW": -2.0, "RPBE": -2.08}, {"member": "MnP-type RhSi(011)", "rev-vdW-DF2": -1.93, "r²SCAN+rVV10": -2.11, "optB88-vdW": -1.98, "RPBE": -2.07}, {"member": "Mo(110)", "rev-vdW-DF2": -0.32, "r²SCAN+rVV10": -0.41, "optB88-vdW": -0.34, "RPBE": -0.06}, {"member": "Mo(111)", "rev-vdW-DF2": -0.44, "r²SCAN+rVV10": -0.56, "optB88-vdW": -0.51, "RPBE": -0.54}, {"member": "Mo(321)", "rev-vdW-DF2": -0.94, "r²SCAN+rVV10": -1.05, "optB88-vdW": -0.99, "RPBE": -1.0}, {"member": "Mo₃Si(110)", "rev-vdW-DF2": -0.32, "r²SCAN+rVV10": -0.36, "optB88-vdW": -0.35, "RPBE": -0.6}, {"member": "Mo₅Si₃(110)", "rev-vdW-DF2": -0.36, "r²SCAN+rVV10": -0.39, "optB88-vdW": -0.4, "RPBE": -0.38}, {"member": "NbSi₂(10-12)", "note": "O* moves an atom of the slab by 0.78 Å, so it doesn't simply lie on the face as that was cut.", "rev-vdW-DF2": -0.58, "r²SCAN+rVV10": -0.74, "optB88-vdW": -0.5, "RPBE": -0.57}, {"member": "Ni(111)", "rev-vdW-DF2": -0.25, "r²SCAN+rVV10": -0.7, "optB88-vdW": -0.26, "RPBE": 0.01}, {"member": "NiAl(100)", "rev-vdW-DF2": -1.1, "r²SCAN+rVV10": -1.22, "optB88-vdW": -1.1, "RPBE": -1.03}, {"member": "NiAl(110)", "rev-vdW-DF2": -0.11, "r²SCAN+rVV10": -0.14, "optB88-vdW": -0.11, "RPBE": 0.04}, {"member": "NiSi(010)", "rev-vdW-DF2": -0.56, "r²SCAN+rVV10": -0.68, "optB88-vdW": -0.57, "RPBE": -0.64}, {"member": "NiSi(111)", "rev-vdW-DF2": -0.89, "r²SCAN+rVV10": -0.93, "optB88-vdW": -0.95, "RPBE": -1.06}, {"member": "NiSi₂(111)", "rev-vdW-DF2": -1.94, "r²SCAN+rVV10": -2.21, "optB88-vdW": -1.94, "RPBE": -1.89}, {"member": "Ni₂Al₃(10-11)", "rev-vdW-DF2": -0.76, "r²SCAN+rVV10": -0.78, "optB88-vdW": -0.79, "RPBE": -0.86}, {"member": "Pt(111)", "rev-vdW-DF2": 0.62, "r²SCAN+rVV10": 0.6, "optB88-vdW": 0.62, "RPBE": 0.71}, {"member": "PtSi(011)", "note": "O* moves an atom of the slab by 1.6 Å, so it doesn't simply lie on the face as that was cut.", "rev-vdW-DF2": -2.0, "r²SCAN+rVV10": -2.17, "optB88-vdW": -1.97, "RPBE": -2.12}, {"member": "Rh(100)", "rev-vdW-DF2": -0.34, "r²SCAN+rVV10": -0.41, "optB88-vdW": -0.37, "RPBE": -0.29}, {"member": "Rh(111)", "rev-vdW-DF2": 0.26, "r²SCAN+rVV10": 0.11, "optB88-vdW": 0.26, "RPBE": 0.53}, {"member": "Rh(211)", "rev-vdW-DF2": -0.6, "r²SCAN+rVV10": -0.72, "optB88-vdW": -0.62, "RPBE": -0.54}, {"member": "RhAl(110)", "rev-vdW-DF2": -0.27, "r²SCAN+rVV10": -0.33, "optB88-vdW": -0.24, "RPBE": -0.06}, {"member": "Ru(0001)", "rev-vdW-DF2": 0.2, "r²SCAN+rVV10": 0.18, "optB88-vdW": 0.21, "RPBE": 0.39}, {"member": "Ru(10-11)", "rev-vdW-DF2": -0.23, "r²SCAN+rVV10": -0.36, "optB88-vdW": -0.21, "RPBE": 0.07}, {"member": "Ru(10-15)", "rev-vdW-DF2": -0.44, "r²SCAN+rVV10": -0.48, "optB88-vdW": -0.46, "RPBE": -0.44}, {"member": "RuAl(100)", "rev-vdW-DF2": -1.03, "r²SCAN+rVV10": -1.04, "optB88-vdW": -1.05, "RPBE": -1.01}, {"member": "RuAl(110)", "rev-vdW-DF2": -0.3, "r²SCAN+rVV10": -0.21, "optB88-vdW": -0.34, "RPBE": -0.1}, {"member": "ScSi(010)", "rev-vdW-DF2": -1.2, "r²SCAN+rVV10": -1.31, "optB88-vdW": -1.23, "RPBE": -1.15}, {"member": "TaSi₂(10-12)", "note": "O* moves an atom of the slab by 0.77 Å, so it doesn't simply lie on the face as that was cut.", "rev-vdW-DF2": -0.31, "r²SCAN+rVV10": -0.49, "optB88-vdW": -0.23, "RPBE": -0.28}, {"member": "TiN(100)", "rev-vdW-DF2": -0.63, "r²SCAN+rVV10": -0.73, "optB88-vdW": -0.65, "RPBE": -0.58}, {"member": "Ti₅Si₃(0001)", "note": "H2O* has no spin in r²SCAN+rVV10, which would make the slab a stronger magnet. Its energy includes rev-vdW-DF2's change with spin less the clean slab's, of -0.01 eV. H2O* had the program's warning on its electronic state: unconfirmed state. O* has no spin in r²SCAN+rVV10, which would make the slab a stronger magnet. Its energy includes rev-vdW-DF2's change with spin less the clean slab's, of -0.02 eV. O* had the program's warning on its electronic state: unconfirmed state. O* has an atom of O sunk below the slab's outer ones, and lies 0.24 eV in rev-vdW-DF2 under its lowest pose without that. Sites under a face weren't sought, so another face's or fragment's may have been missed. OH* has no spin in r²SCAN+rVV10, which would make the slab a stronger magnet. Its energy includes rev-vdW-DF2's change with spin less the clean slab's, of -0.04 eV. OH* had the program's warning on its electronic state: unconfirmed state.", "rev-vdW-DF2": -0.35, "r²SCAN+rVV10": -0.41, "optB88-vdW": -0.3, "RPBE": -0.42}, {"member": "W(110)", "rev-vdW-DF2": -0.03, "r²SCAN+rVV10": -0.12, "optB88-vdW": -0.03, "RPBE": 0.22}, {"member": "hexagonal MoSi₂(10-11)", "rev-vdW-DF2": -0.88, "r²SCAN+rVV10": -1.06, "optB88-vdW": -0.95, "RPBE": -0.67}, {"member": "tetragonal MoSi₂(110)", "rev-vdW-DF2": 0.01, "r²SCAN+rVV10": 0.01, "optB88-vdW": 0.0, "RPBE": 0.09}, {"member": "tetragonal MoSi₂(112)", "rev-vdW-DF2": -1.35, "r²SCAN+rVV10": -1.49, "optB88-vdW": -1.36, "RPBE": -1.58}, {"member": "tetragonal WSi₂(112)", "note": "O* moves distant atoms of the slab by up to 0.49 Å, so its energy may include a change of the face itself.", "rev-vdW-DF2": -1.39, "r²SCAN+rVV10": -1.42, "optB88-vdW": -1.42, "RPBE": -1.6}, {"member": "β-Mo₂N(001)", "rev-vdW-DF2": -0.31, "r²SCAN+rVV10": -0.37, "optB88-vdW": -0.32, "RPBE": -0.25}, {"member": "γ-TiAl(110)", "rev-vdW-DF2": 0.07, "r²SCAN+rVV10": 0.08, "optB88-vdW": 0.08, "RPBE": 0.01}, {"member": "δ-Ni₂Si(100)", "rev-vdW-DF2": -0.39, "r²SCAN+rVV10": -0.44, "optB88-vdW": -0.38, "RPBE": -0.24}, {"member": "ε-TaN(10-11)", "rev-vdW-DF2": -0.72, "r²SCAN+rVV10": -0.78, "optB88-vdW": -0.71, "RPBE": -0.54}, {"member": "η₂-CuAl(001)", "rev-vdW-DF2": -0.83, "r²SCAN+rVV10": -0.82, "optB88-vdW": -0.86, "RPBE": -0.78}, {"member": "θ-CuAl₂(001)", "rev-vdW-DF2": -0.28, "r²SCAN+rVV10": -0.57, "optB88-vdW": -0.25, "RPBE": -0.2}, {"member": "θ-CuAl₂(101)", "rev-vdW-DF2": -0.16, "r²SCAN+rVV10": -0.35, "optB88-vdW": -0.12, "RPBE": -0.45}]}, {"quantity": "the barrier, as the rise from the reactants to the highest of them, the top and the products, in eV"}]}